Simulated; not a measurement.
{"material": "amorphous Si₆₂Sr₃₈ oxynitride with 37% N", "nominal_atomic_percent": {"N": 21.37, "O": 36.39, "Si": 26.19, "Sr": 16.05}, "how_its_cells_were_made": "The learned potential PET-MAD-S 1.6 cooled 6 melts of about 103 atoms (starting temperature 3700 to 4400 K) at 81 to 97 K/ps, with its pressure corrected to DFT's, to 45% of their starting temperature, and then to 300 K in a few ps. VASP, in r²SCAN+rVV10 without spin, then relaxed each glass's atoms and volume at 0 K. Springs kept the hot anions from pairing. So fast a quench leaves more disorder than a real glass has, and the composition may really crystallise or unmix.", "cell": "Number 1 of 6. One cell's values scatter about the glass's.", "atoms_in_the_cell": {"N": 22, "O": 37, "Si": 27, "Sr": 16}, "structure": {"method": "A learned potential's quench, last relaxed in r²SCAN+rVV10 by our DFT code.", "cubic_cell_side_angstrom": 11.207, "positions_angstrom": {"N": [[8.65, 8.22, 6.31], [6.65, 3.19, 4.42], [1.41, 5.85, 9.17], [0.92, 5.9, 3.25], [10.23, 4.83, 1.49], [3.22, 7.22, 10.27], [10.56, 7.02, 7.77], [2.08, 11.13, 4.28], [8.09, 10.74, 5.08], [10.54, 10.52, 5.22], [3.43, 7.05, 7.33], [9.37, 2.09, 4.9], [7.69, 3.99, 1.7], [1.36, 1.48, 1.97], [4.19, 1.52, 8.89], [11.13, 2.07, 10.47], [1.25, 8.36, 4.81], [1.5, 2.59, 5.12], [8.31, 6.75, 2.19], [0.52, 4.66, 6.71], [8.7, 0.53, 0.09], [11.14, 10.93, 0.26]], "O": [[9.47, 0.39, 2.77], [5.78, 0.39, 4.5], [3.29, 4.44, 6.21], [9.9, 0.3, 8.73], [3.47, 0.94, 6.35], [2.91, 10.37, 1.71], [2.6, 7.76, 2.36], [4.96, 9.16, 9.54], [8.36, 3.93, 6.57], [7.05, 8.97, 2.94], [3.27, 6.58, 4.59], [8.93, 4.64, 4.03], [2.42, 1.09, 10.8], [1.62, 4.5, 0.98], [4.07, 4.89, 8.98], [7.41, 3.85, 9.06], [4.45, 9.15, 3.56], [7.98, 6.17, 7.94], [6.0, 6.96, 10.46], [5.08, 0.39, 11.13], [8.55, 8.5, 9.0], [0.51, 10.07, 2.73], [5.71, 2.13, 2.43], [1.96, 2.58, 7.7], [3.93, 2.13, 4.22], [5.45, 5.98, 5.89], [9.96, 4.54, 8.7], [9.49, 8.55, 3.87], [4.13, 2.95, 0.1], [0.81, 8.52, 9.88], [9.14, 9.31, 1.4], [1.96, 11.06, 8.11], [5.89, 9.89, 6.6], [0.63, 6.83, 0.52], [6.72, 1.17, 6.88], [4.64, 8.63, 0.94], [5.25, 4.79, 2.47]], "Si": [[8.98, 7.54, 7.78], [10.12, 0.63, 10.29], [9.37, 0.48, 4.45], [3.65, 8.98, 2.21], [0.92, 1.19, 0.35], [0.57, 5.55, 1.61], [1.48, 7.14, 10.36], [8.29, 3.39, 4.97], [1.82, 3.68, 6.37], [5.54, 1.9, 4.07], [3.84, 6.02, 6.05], [8.46, 8.34, 2.61], [4.08, 1.51, 10.59], [9.09, 9.38, 5.25], [8.79, 5.16, 2.3], [1.93, 7.16, 3.76], [6.41, 3.68, 2.67], [6.63, 11.13, 5.88], [4.78, 7.96, 10.62], [3.15, 6.22, 8.77], [2.64, 1.38, 4.99], [8.41, 4.62, 8.07], [0.09, 5.57, 8.05], [2.9, 1.16, 7.88], [1.74, 11.17, 2.57], [9.68, 10.88, 1.25], [0.7, 9.88, 4.36]], "Sr": [[5.73, 4.71, 10.89], [5.79, 6.98, 3.57], [10.44, 6.49, 5.13], [6.04, 7.69, 7.75], [3.56, 9.46, 5.81], [3.18, 3.56, 2.35], [9.55, 7.56, 10.97], [11.18, 9.57, 7.89], [2.71, 9.99, 10.22], [6.39, 10.93, 1.8], [5.44, 3.31, 7.34], [2.05, 3.59, 10.03], [10.58, 2.12, 7.23], [6.54, 11.06, 9.1], [11.07, 3.07, 3.28], [9.09, 3.31, 11.0]]}}, "density": {"method": "The volume that VASP's r²SCAN+rVV10 gave after the learned potential's quench.", "known_error": "It was 4% from the measured density (root mean square) in 45 oxide glasses and dense films.", "g_per_cm3": 3.61}, "thermal_conductivity": {"method": "Calculated by the harmonic theory of Allen and Feldman, in r²SCAN+rVV10 without spin, by our plane-wave PAW DFT code. That relaxed the cell's atoms again at its volume, to 0.003 eV/Å, and found its force constants by perturbation theory, at 500 eV and Γ. They were interpolated to 4×4×4 wavevectors, with the long-ranged forces of the Born charges. A mode's diffusivity sums its couplings to the others by the heat flux, and we gave that sum's delta function a Gaussian's standard deviation of 1.3 meV, which is four spacings of the lower half of the modes. The modes have Bose–Einstein statistics, and the structure is frozen at every temperature. Anharmonicity, the long free paths of sound waves, any electrons' heat and a film's interfaces are left out.", "known_error": "It usually reads low, and it failed its check on films. For about 55 bulk oxide glasses at room temperature, it gave a median 0.8 of the measured value, and 0.65 to 1.1 for eight in ten. About a quarter of those were measured as diffusivities, which we multiplied by our own heat capacities. For 19 oxide and nitride films the median was 0.8 too, but that range was 0.5 to 1.6, and it predicted the changes between one laboratory's films no better than assuming none. In–Zn and In–Ga–Zn oxides read 0.45 to 0.75, and no oxide of Hf or Zr could be checked. Other temperatures are nearly unchecked, and the cold values can be much lower still, as Si₃N₄'s was at 100 K.", "at_300_k_w_per_m_k": 0.679, "along_x_y_and_z_at_300_k_w_per_m_k": [0.591, 0.754, 0.692], "by_temperature_w_per_m_k": {"100 K": 0.366, "150 K": 0.488, "200 K": 0.572, "250 K": 0.633, "300 K": 0.679, "400 K": 0.741, "500 K": 0.78, "600 K": 0.804}}, "dielectric_response": {"method": "Perturbation theory in r²SCAN+rVV10 by our DFT code, on a shifted 2×2×2 mesh, with the ions' part from the harmonic modes at Γ. One soft mode can dominate that part in a cell.", "known_error": "These weren't themselves checked against measurements. In 356 oxide cells both constants were a median 2% above those of a method in VASP, whose static constant erred by about 25% against measured oxides. That one was 1.6 to 1.8 times too high for five of nine films with much La or Zr, and only 0.4 to 0.6 of the four highest measured constants, those of Nb₂O₅, SrTa₂O₆, LaLuO₃ and a bismuth borate.", "electronic_dielectric_constant": 3.17, "static_dielectric_constant": 10.8, "mean_born_charges_e": {"N": -2.24, "O": -1.95, "Si": 3.02, "Sr": 2.47}}, "run_times": ["r²SCAN+rVV10 relaxation, perturbation theory with a field and Allen–Feldman sums in our DFT code (102 atoms): 515 s on 16 vCPUs (AMD EPYC)."]}